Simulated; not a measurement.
{"step": "Mo(NH)Br3* → MoBr3* + NH*", "face": "β-Mo₂N(001)", "about": "Part of a network of reactions for the thermal atomic layer deposition of Mo2N on itself. The slab was cut from the crystal at rev-vdW-DF2's lattice (a = 4.244, c = 7.987 Å), and is 10.3 Å thick, with its lowest 67% of atoms held and Mo and N outermost. In rev-vdW-DF2 it had the lowest surface energy of 12 endings with the film's own formula, of 8 low-index faces that aren't polar, each in its smallest cell. In rev-vdW-DF2's tests of this slab with Cl, CO and an adatom, a finer k-mesh than the energies' moved an energy of adsorption by up to 0.03 eV (1.3%), a wider cell (where the site was the same) by 0.01 eV (0.4%), and more held layers by 0.01 eV (0.6%), where the percentages are of those energies' mean size. In rev-vdW-DF2 3.5% of the bulk crystal's phonon modes are imaginary, down to 125i cm⁻¹, so it may distort, though this slab didn't. By that functional's static energies this ending would take up more N wherever the film is stable, so a lone fragment here binds to a face that would probably be partly covered. Vibrations are taken on a rigid slab, so by the reduced mass the stretch of a bond to one of its N, other than H's, can be a quarter or more too low. The film is taken to be this form of the crystal, though it may grow in another, or be amorphous.", "method": "Plane-wave PAW DFT in our DFT code. rev-vdW-DF2 made the structures and vibrations, from starts that learned potentials proposed, and r²SCAN+rVV10, optB88-vdW and RPBE are single points on those structures. optB88-vdW is close kin to rev-vdW-DF2, so their agreement shows little, and RPBE has no dispersion, so it binds large fragments too weakly. A star marks what is adsorbed. Each fragment is alone in its cell on a clean face, where a film that grows is crowded and rough. Energies are electronic, with no zero-point energy unless they say so. The slab is Mo72N36, with its lowest 72 atoms held, in a cell of 1.08 nm² by 27.5 Å, with a dipole correction. Its k-mesh is 2×2 shifted for structures and 3×3 shifted for energies, which are extrapolated from a Gaussian smearing of 0.2 eV. Each energy had a search for lower electronic states. rev-vdW-DF2's also tested for a magnet, and the other methods have spin only where it found one. Wavenumbers are with the slab held still, so by the reduced mass the stretch of a bond to one of its atoms is too low, by up to about half where that atom is much the lighter. Reactants and products are each at their lowest found, and apart, from runs that aren't among those timed here. Atoms count as bonded within 1.22 times the sum of their covalent radii plus 0.1 Å, and hollows of different stacking aren't told apart.", "search": "The learned potential PET-MAD began 18 scans and 40 guesses with the bonds half made, and refined the lowest, which it also tried at 24 other places. Another learned potential climbed from 32 copies of the lowest tops. DFT tried 2 of the lowest paths, and a lower one may exist. Moves between sites and conformers are taken to be faster than the step. One calculator jumped between all these structures, which is the likely cause of any warning on its trajectory's energy.", "known_errors": ["Against 15 barriers of small molecules on Ru, Rh, Ir and NiAl, derived from measurements (three are those of functionals that match molecular beams, one of them RPBE), the mean absolute error was 0.41 eV (46% of the mean size) in rev-vdW-DF2, 0.50 (55%) in r²SCAN+rVV10, 0.35 (39%) in optB88-vdW and 0.16 (18%) in RPBE. On average rev-vdW-DF2 put the 7 from the gas 0.56 eV (77%) too low, the 5 splittings on the surface 0.29 eV (31%) too low and the 3 recombinations 0.28 eV (22%) too high. In rev-vdW-DF2, 29 differences between them of over 0.2 eV (0.87 on average) were 58% off, and 86% had the right sign. So rev-vdW-DF2 missed our pass mark (0.2 eV and 25%, with differences under 50% off and 85% right in sign). RPBE met it. Trends between faces are barely tested. No measured case had a halogen, a precursor or a large ligand, or was on Mo or a silicide.", "In all 26 whole reactions that were checked against tabulated enthalpies (of metal halides, carbonyls and RuO₄), all four methods put the way from the gaseous precursor to the film too far uphill, by a mean 1.6 to 1.9 eV a molecule (47% to 57% of the mean size). Their spread doesn't show this error, and how it's shared among the steps is unknown.", "A random 162 steps were searched again on PET-MAD alone, about three times as hard and from another seed. In rev-vdW-DF2 its top was over 0.1 eV lower (about 14% of a typical barrier) in 24, and that much higher in 11. Only 10 of the lower ones were converged saddles that lead to the products, and those were at most 0.5 eV lower.", "As a test of the program alone, VASP made r²SCAN+rVV10 single points on the same structures for 1099 steps of smaller fragments without spin. Its barriers differed from our DFT code's by a mean 0.004 eV (0.6% of their mean size), and by at most 0.03."], "outcome": "The top is a saddle that was converged on DFT's forces, with a negative curvature along its mode. DFT relaxations from its two sides gave the structures before and after it. Those could stop at 0.05 eV/Å, so either may be a shelf and no true minimum.", "top_above_the_reactants_eV": {"rev-vdW-DF2": 1.07, "r²SCAN+rVV10": 1.06, "optB88-vdW": 1.03, "RPBE": 1.32, "range": "0.29 eV, 26% of their mean size (0.04 eV without RPBE)"}, "rates": {"about": "By transition-state theory, at kT/h over the highest in free energy of the top and the two sides, with no tunnelling, diffusion or count of equivalent paths. Where two fragments meet, a constant is per site, and is to be multiplied by both coverages. The adsorbate's atoms vibrate harmonically on a rigid slab, with imaginary modes and those under 50 cm⁻¹ raised to that, which understates the entropy of what is loosely bound.", "°C": [200, 300, 400], "forward": {"rev-vdW-DF2_zero_point_change_to_the_top_eV": -0.03, "rev-vdW-DF2_prefactor_over_the_top_at_300_°C_per_s": "9.2e+12", "log10_rate_constant_per_s": {"rev-vdW-DF2": [1.8, 3.8, 5.2], "r²SCAN+rVV10": [2.0, 4.0, 5.3], "optB88-vdW": [2.3, 4.2, 5.5], "RPBE": [-0.8, 1.7, 3.4], "range": [3.1, 2.5, 2.1], "range_without_RPBE": [0.5, 0.4, 0.3]}}}, "in_rev-vdW-DF2": {"apart": {"Mo(NH)Br3*": "Mo to 4 Mo; Br to 1 Mo (×3); N to 1 Mo", "NH*": "N to 4 Mo"}, "along_the_path": {"before": {"eV_against_the_top_on_the_structures_mesh": -0.44, "parting_Mo1–N5_Å": 2.14, "bonded": "Mo to 4 Mo and 1 N; Br to 1 Mo; Br to 2 Mo (×2); N to 2 Mo"}, "top": {"eV_against_the_top_on_the_structures_mesh": 0.0, "parting_Mo1–N5_Å": 2.96, "bonded": "Mo to 3 Mo and 1 N; Br to 1 Mo (×2); Br to 2 Mo; N to 2 Mo"}, "after": {"eV_against_the_top_on_the_structures_mesh": -0.77, "parting_Mo1–N5_Å": 3.91, "bonded": "Mo to 3 Mo and 1 N; Br to 1 Mo (×2); Br to 2 Mo; N to 4 Mo"}}, "at_the_top": {"bonds_to_the_slab_Å": {"Mo1–N(s)": [2.07], "Mo1–Mo(s)": [2.24, 2.94, 3.16], "Br2–Mo(s)": [2.63], "Br3–Mo(s)": [2.77, 2.94], "Br4–Mo(s)": [2.69], "N5–Mo(s)": [2.05, 2.09]}, "own_bonds_Å": {"Mo1–Br2": 2.65, "Mo1–Br3": 2.7, "Mo1–Br4": 2.87, "N5–H6": 1.03}, "bader_charge_e": -1.53, "bader_charges_e": {"Mo1": 0.87, "Br2": -0.52, "Br3": -0.52, "Br4": -0.53, "N5": -1.18, "H6": 0.34}, "work_function_eV": {"clean": 4.15, "with_it": 4.43}, "d_band_centre_of_the_bonded_atoms_when_clean_eV": -0.31, "largest_move_of_a_slab_atom_Å": 0.26, "wavenumbers_cm-1": "79i 44 63 69 81 94 109 119 128 144 150 204 227 312 509 552 757 3336", "structure_Å": "Mo1 0.00 0.00 1.51; Br2 0.46 2.47 2.37; Br3 -0.53 -2.60 1.99; Br4 2.76 -0.25 2.24; N5 -2.80 0.91 1.19; H6 -3.51 0.94 1.93; Mo(s) 0.92 -0.66 -0.42; N(s) -0.69 0.99 -0.17; Mo(s) 0.88 2.49 -0.23; Mo(s) -2.34 -0.54 -0.18; Mo(s) -2.15 -3.52 -0.28; Mo(s) 0.71 -3.62 -0.26; Mo(s) 3.80 -0.53 -0.22; Mo(s) -2.29 2.31 -0.29"}}, "notes": ["MoBr3* has no energy, as it relaxed to MoBr2* + Br*."], "doubts": ["Some of these results are doubtful; see the notes after them."], "notes_on_the_results": {"doubts": ["Mo(NH)Br3* had the program's warning on its electronic state: density in vacuum."]}, "run_times": ["a search for a fragment's poses with the learned potential PET-MAD (114 atoms): 861 s on 16 vCPUs (AMD EPYC).", "a search for a step's saddles with the learned potential PET-MAD (114 atoms): 1,295 s on 16 vCPUs (AMD EPYC).", "rev-vdW-DF2 search for a saddle and its ends in our DFT code, with the learned potential PET-MAD choosing the steps, 2 runs (114 atoms): 615 to 1,583 s each on 16 vCPUs (AMD EPYC, Intel Xeon).", "rev-vdW-DF2 relaxation of a slab in our DFT code (108 atoms): 56 s on 16 vCPUs (AMD EPYC).", "rev-vdW-DF2 single point on a slab in our DFT code, with a search for lower electronic states, 3 runs (108 to 114 atoms): 31 to 1,487 s each on 16 vCPUs (AMD EPYC, Intel Xeon).", "r²SCAN+rVV10 single point on a slab in our DFT code, with a search for lower electronic states, 2 runs (108 to 114 atoms): 227 to 234 s each on 16 vCPUs (AMD EPYC).", "optB88-vdW single point on a slab in our DFT code, with a search for lower electronic states, 2 runs (108 to 114 atoms): 95 to 424 s each on 16 vCPUs (Intel Xeon).", "RPBE single point on a slab in our DFT code, with a search for lower electronic states, 2 runs (108 to 114 atoms): 89 to 122 s each on 16 vCPUs (Intel Xeon).", "searches for saddles and their ends with a learned potential, and not DFT (114 atoms): 23 s on one shared H100.", "rev-vdW-DF2 force constants of an adsorbate by finite differences in our DFT code (114 atoms): 906 s on 16 vCPUs (Intel Xeon)."]}